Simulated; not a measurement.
{"step": "Al(CH3)2* + WCl6* → Al(CH3)2Cl* + WCl5*", "face": "W(110)", "about": "Part of a network of reactions for the thermal atomic layer deposition of W on itself. The slab was cut from the crystal at rev-vdW-DF2's lattice (a = 3.172 Å), and is 6.7 Å thick, with its lowest 50% of atoms held. In rev-vdW-DF2's tests of this slab with Cl, CO and an adatom, a finer k-mesh than the energies' moved an energy of adsorption by up to 0.04 eV (2.1%), a wider cell (where the site was the same) by 0.010 eV (0.5%), and more held layers by 0.02 eV (0.8%), where the percentages are of those energies' mean size.", "method": "Plane-wave PAW DFT in our DFT code. rev-vdW-DF2 made the structures and vibrations, from starts that learned potentials proposed, and r²SCAN+rVV10, optB88-vdW and RPBE are single points on those structures. optB88-vdW is close kin to rev-vdW-DF2, so their agreement shows little, and RPBE has no dispersion, so it binds large fragments too weakly. A star marks what is adsorbed. Each fragment is alone in its cell on a clean face, where a film that grows is crowded and rough. Energies are electronic, with no zero-point energy unless they say so. The slab is W100, with its lowest 50 atoms held, in a cell of 1.78 nm² by 25 Å, with a dipole correction. Its k-mesh is 2×2 shifted for structures and 3×3 shifted for energies, which are extrapolated from a Gaussian smearing of 0.2 eV. Each energy had a search for lower electronic states. rev-vdW-DF2's also tested for a magnet, and the other methods have spin only where it found one. Wavenumbers are with the slab held still, so by the reduced mass the stretch of a bond to one of its atoms is too low, by up to about half where that atom is much the lighter. Reactants and products are each at their lowest found, and apart, from runs that aren't among those timed here. For a metal complex that any cycle doses, a whole silane, H2, O2, O3 and N2O, that is only among the forms in which it lands from the gas. Atoms count as bonded within 1.22 times the sum of their covalent radii plus 0.1 Å, and hollows of different stacking aren't told apart.", "search": "The learned potential PET-MAD began 36 scans and 80 guesses with the bonds half made, and refined the lowest, which it also tried at 24 other places. Another learned potential climbed from 32 copies of the lowest tops. DFT tried 1 of the lowest paths, and a lower one may exist. Moves between sites and conformers are taken to be faster than the step. One calculator jumped between all these structures, which is the likely cause of any warning on its trajectory's energy.", "known_errors": ["Against 15 barriers of small molecules on Ru, Rh, Ir and NiAl, derived from measurements (three are those of functionals that match molecular beams, one of them RPBE), the mean absolute error was 0.41 eV (46% of the mean size) in rev-vdW-DF2, 0.50 (55%) in r²SCAN+rVV10, 0.35 (39%) in optB88-vdW and 0.16 (18%) in RPBE. On average rev-vdW-DF2 put the 7 from the gas 0.56 eV (77%) too low, the 5 splittings on the surface 0.29 eV (31%) too low and the 3 recombinations 0.28 eV (22%) too high. In rev-vdW-DF2, 29 differences between them of over 0.2 eV (0.87 on average) were 58% off, and 86% had the right sign. So rev-vdW-DF2 missed our pass mark (0.2 eV and 25%, with differences under 50% off and 85% right in sign). RPBE met it. Trends between faces are barely tested. No measured case had a halogen, a precursor or a large ligand, or was on Mo or a silicide.", "In all 26 whole reactions that were checked against tabulated enthalpies (of metal halides, carbonyls and RuO₄), all four methods put the way from the gaseous precursor to the film too far uphill, by a mean 1.6 to 1.9 eV a molecule (47% to 57% of the mean size). Their spread doesn't show this error, and how it's shared among the steps is unknown.", "A random 162 steps were searched again on PET-MAD alone, about three times as hard and from another seed. In rev-vdW-DF2 its top was over 0.1 eV lower (about 14% of a typical barrier) in 24, and that much higher in 11. Only 10 of the lower ones were converged saddles that lead to the products, and those were at most 0.5 eV lower.", "As a test of the program alone, VASP made r²SCAN+rVV10 single points on the same structures for 1099 steps of smaller fragments without spin. Its barriers differed from our DFT code's by a mean 0.004 eV (0.6% of their mean size), and by at most 0.03."], "outcome": "In DFT a rough band between a minimum of the reactants and one of the products showed no saddle above both, so the top is the highest minimum on it.", "top_above_the_reactants_eV": {"rev-vdW-DF2": -0.02, "r²SCAN+rVV10": 0.14, "optB88-vdW": -0.09, "RPBE": 0.03, "range": "0.23 eV, of values near zero (0.23 eV without RPBE)"}, "reaction_energy_eV": {"rev-vdW-DF2": -3.63, "r²SCAN+rVV10": -3.71, "optB88-vdW": -3.48, "RPBE": -2.91, "range": "0.80 eV, 23% of their mean size (0.23 eV without RPBE)", "signs": "agree"}, "rates": {"about": "By transition-state theory, at kT/h over the highest in free energy of the top and the two sides, with no tunnelling, diffusion or count of equivalent paths. Where two fragments meet, a constant is per site, and is to be multiplied by both coverages. The adsorbate's atoms vibrate harmonically on a rigid slab, with imaginary modes and those under 50 cm⁻¹ raised to that, which understates the entropy of what is loosely bound.", "°C": [200, 300, 400], "forward": {"rev-vdW-DF2_zero_point_change_to_the_top_eV": 0.01, "rev-vdW-DF2_prefactor_over_the_top_at_300_°C_per_s": "2.9e+12", "log10_rate_constant_per_s": {"rev-vdW-DF2": [12.5, 12.6, 12.6], "r²SCAN+rVV10": [10.9, 11.2, 11.4], "optB88-vdW": [13.0, 13.1, 13.1], "RPBE": [12.0, 12.1, 12.2], "range": [2.1, 1.9, 1.7], "range_without_RPBE": [2.1, 1.9, 1.7]}}, "backward": {"rev-vdW-DF2_zero_point_change_to_the_top_eV": 0.0, "rev-vdW-DF2_prefactor_over_the_top_at_300_°C_per_s": "4.4e+13", "log10_rate_constant_per_s": {"rev-vdW-DF2": [-24.9, -18.1, -13.3], "r²SCAN+rVV10": [-27.5, -20.2, -15.1], "optB88-vdW": [-22.8, -16.3, -11.6], "RPBE": [-17.8, -12.2, -8.3], "range": [9.7, 8.0, 6.8], "range_without_RPBE": [4.7, 3.9, 3.5]}}}, "in_rev-vdW-DF2": {"apart": {"Al(CH3)2*": "Al to 4 W; C to 1 W", "WCl6*": "Cl to 2 W (×2); Cl to 1 W", "Al(CH3)2Cl*": "Al to 3 W; C to 1 W; Cl to 1 W", "WCl5*": "W to 4 W; Cl to 1 W (×2); Cl to 2 W (×2)"}, "along_the_path": {"before": {"eV_against_the_top_on_the_structures_mesh": 0.0, "parting_W10–Cl14_Å": 2.28, "forming_Al1–Cl14_Å": 4.54, "bonded": "Al to 3 W; C to 1 W; Cl to 1 W (×2); Cl to 2 W"}, "top": {"eV_against_the_top_on_the_structures_mesh": 0.0, "parting_W10–Cl14_Å": 2.28, "forming_Al1–Cl14_Å": 4.54, "bonded": "Al to 3 W; C to 1 W; Cl to 1 W (×2); Cl to 2 W"}, "after": {"eV_against_the_top_on_the_structures_mesh": -4.73, "parting_W10–Cl14_Å": 3.8, "forming_Al1–Cl14_Å": 2.41, "bonded": "Al to 3 W; C to 1 W; W to 4 W; Cl to 3 W (×2); Cl to 1 W (×2); Cl to 2 W"}}, "at_the_top": {"bonds_to_the_slab_Å": {"Al1–W(s)": [2.68, 2.74, 2.86], "C2–W(s)": [2.51], "Cl11–W(s)": [2.48], "Cl12–W(s)": [2.5], "Cl15–W(s)": [2.56, 2.61]}, "own_bonds_Å": {"Al1–C2": 2.06, "Al1–C6": 1.96, "W10–Cl11": 2.43, "W10–Cl12": 2.47, "W10–Cl13": 2.29, "W10–Cl14": 2.28, "W10–Cl15": 2.58, "W10–Cl16": 2.27}, "bader_charge_e": -0.89, "bader_charges_e": {"Al1": 1.65, "C2": -0.75, "C6": -0.71, "W10": 1.92, "Cl11": -0.57, "Cl12": -0.57, "Cl13": -0.47, "Cl14": -0.46, "Cl15": -0.6, "Cl16": -0.45}, "work_function_eV": {"clean": 5.04, "with_it": 5.27}, "d_band_centre_of_the_bonded_atoms_when_clean_eV": 0.01, "moment_of_the_cell_μB": 1.57, "largest_move_of_a_slab_atom_Å": 0.15, "wavenumbers_cm-1": "23 26 40 54 62 72 73 88 95 100 106 108 120 132 138 145 151 158 165 170 198 207 238 249 250 261 276 346 358 367 420 486 606 634 656 677 1156 1167 1341 1369 1385 1397 2820 2918 2926 2983 3004 3036", "structure_Å": "Al1 0.00 0.00 2.21; C2 0.49 1.96 2.62; H3 1.30 1.74 3.33; H4 -0.44 2.21 3.18; H5 0.79 2.92 2.15; C6 -0.05 -0.94 3.94; H7 -0.55 -1.91 3.86; H8 -0.54 -0.34 4.72; H9 1.00 -1.11 4.24; W10 -4.84 -2.61 4.00; Cl11 -6.17 -3.95 2.47; Cl12 -2.98 -3.39 2.58; Cl13 -6.75 -1.86 5.02; Cl14 -3.46 -1.07 4.96; Cl15 -5.28 -0.82 2.20; Cl16 -4.53 -4.39 5.38; W(s) -1.24 -1.02 -0.01; W(s) 1.52 -1.02 0.02; W(s) 0.64 1.59 0.15; W(s) -5.84 -3.67 0.03; W(s) -3.05 -3.60 0.09; W(s) -6.74 -0.99 0.04; W(s) -3.95 -1.01 0.03"}}, "notes": ["WCl6* is taken as it lands from the gas, with no full bond from its W to the slab. A form with one may be much lower, and may be the one in which it lands on another face.", "Whatever has over nine atoms other than H is in a wider cell than the rest. Each energy is taken against its own cell's clean slab.", "Past the top further bonds part, to give Al(CH3)2Cl* + WCl3* + 2 Cl*, so the path doesn't end at the equation's products, and any backward rate follows only from detailed balance.", "In optB88-vdW the top lies below the reactants or the products, so the barrier is only the rise to the higher of those."], "run_times": ["a search for a fragment's poses with the learned potential PET-MAD (109 atoms): 537 s on 16 vCPUs (AMD EPYC).", "a search for a step's saddles with the learned potential PET-MAD (116 atoms): 4,414 s on 16 vCPUs (AMD EPYC).", "rev-vdW-DF2 search for a saddle and its ends in our DFT code, with the learned potential PET-MAD choosing the steps, 2 runs (116 atoms): 4,788 to 8,650 s each on 16 vCPUs (AMD EPYC).", "rev-vdW-DF2 relaxation of a slab in our DFT code (100 atoms): 89 s on 16 vCPUs (AMD EPYC).", "rev-vdW-DF2 single point on a slab in our DFT code, with a search for lower electronic states, 2 runs (100 atoms): 66 to 1,211 s each on 16 vCPUs (AMD EPYC, Intel Xeon).", "r²SCAN+rVV10 single point on a slab in our DFT code, with a search for lower electronic states (100 atoms): 385 s on 16 vCPUs (AMD EPYC).", "optB88-vdW single point on a slab in our DFT code, with a search for lower electronic states (100 atoms): 130 s on 16 vCPUs (AMD EPYC).", "RPBE single point on a slab in our DFT code, with a search for lower electronic states (100 atoms): 159 s on 16 vCPUs (Intel Xeon).", "searches for saddles and their ends with a learned potential, and not DFT (116 atoms): 55 s on one shared H100.", "rev-vdW-DF2 single point on a slab in our DFT code, with a search for lower electronic states (116 atoms): 746 s on 32 vCPUs (AMD EPYC).", "r²SCAN+rVV10 single point on a slab in our DFT code, with a search for lower electronic states (116 atoms): 662 s on 32 vCPUs (AMD EPYC).", "optB88-vdW single point on a slab in our DFT code, with a search for lower electronic states (116 atoms): 358 s on 32 vCPUs (AMD EPYC).", "RPBE single point on a slab in our DFT code, with a search for lower electronic states (116 atoms): 570 s on 32 vCPUs (Intel Xeon).", "rev-vdW-DF2 force constants of an adsorbate by finite differences in our DFT code, 3 runs (116 atoms): 1,688 to 5,434 s each on 16 vCPUs (AMD EPYC, Intel Xeon)."]}